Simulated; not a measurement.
{"formula": "Ba2Zn5Al3", "space_group": "P-4m2", "property": "relaxed structure and formation energy", "method": {"name": "r²SCAN", "program": "dft", "known_error": "On alloys and other crystals with few anions or none in our tests, it missed measured formation enthalpies by 0.05 eV per atom and volumes by 1.5% on average. Its competing phases and elements may have used any of our builds. Put on one zero, their energies agreed within 0.13 meV per atom in nine of ten, but about one magnetic run in fifty ended in another state."}, "notes": ["A learned potential took the relaxation's first steps, and DFT finished it. No distortion of lower symmetry was looked for, except any that an order of spins or orbitals brings, so the crystal may be unstable against one.", "The hull is built from a list of measured and predicted phases of these elements, in the same method. Most of those were relaxed by a learned potential and then loosely by DFT, which in a few left the potential's cell as it was.", "The states at the Fermi level are averaged over about 0.1 eV.", "A label such as Zn1 counts that element's sites, in the structure's order.", "The formation energy is relative to bcc Ba, hcp Zn and fcc Al.", "Our list of phases has no other structure of this formula, so none was compared."], "values": {"formation_energy_eV_per_atom": -0.222, "energy_above_hull_meV_per_atom": 59, "cohesive_energy_eV_per_atom": 2.44, "band_gap_eV": 0.0, "states_at_fermi_level_per_eV_per_atom": 0.56, "unenhanced_sommerfeld_coefficient_mJ_per_K2_per_mol_of_atoms": 1.33, "density_g_per_cm3": 5.05, "volume_Å3_per_atom": 22.46, "magnetic_order": "none", "dimensions_of_bonding": 3, "is_polar": false, "nearest_neighbours_Å": {"Zn–Zn": 2.61, "Al–Al": 2.7, "Zn–Al": 2.7, "Ba–Al": 3.48}, "neighbours": {"Ba": "6 Al (4 at 3.48 and 2 at 3.60 Å) and 10 Zn (4 at 3.48, 4 at 3.49 and 2 at 3.60 Å)", "Zn1 and Zn2": "8 Zn (4 at 2.61 and 4 at 3.21 Å) and 4 Ba at 3.48 Å", "Zn3": "8 Al (4 at 2.70 and 4 at 3.21 Å) and 4 Ba at 3.60 Å [distorted cuboctahedron]", "Zn4": "4 Zn at 2.61 Å, 1 Al at 2.70 Å and 4 Ba at 3.49 Å", "Al1": "4 Al at 2.70 Å, 4 Zn at 3.21 Å and 4 Ba at 3.60 Å [distorted cuboctahedron]", "Al2": "3 Zn at 2.70 Å, 2 Al at 2.70 Å and 4 Ba at 3.48 Å"}, "lowest_mixture_of_other_formulas": [{"formula": "Ba2Zn9Al", "space_group": "C2", "share_of_atoms": 0.579, "formation_energy_eV_per_atom": -0.272, "structure_is_from": "our own calculations"}, {"formula": "BaZnAl3", "space_group": "I4mm", "share_of_atoms": 0.33, "formation_energy_eV_per_atom": -0.29, "structure_is_by_analogy": true}, {"formula": "Ba7Al10", "space_group": "R-3m", "share_of_atoms": 0.091, "formation_energy_eV_per_atom": -0.299, "structure_is_from": "the Materials Project"}], "energy_above_that_mixture_meV_per_atom": 59}, "structure": {"cell": {"a": 4.546, "c": 10.869}, "sites": [["Ba", "2g", 0, 0.5, 0.2427], ["Zn", "1a", 0, 0, 0], ["Zn", "1b", 0.5, 0.5, 0], ["Zn", "1c", 0.5, 0.5, 0.5], ["Zn", "2g", 0, 0.5, 0.8827], ["Al", "1d", 0, 0, 0.5], ["Al", "2g", 0, 0.5, 0.6342]], "relaxed_in": "r²SCAN", "before_relaxation": {"source": "a calculated one from the Alexandria database", "space_group": "P-4m2", "cell": {"a": 4.658, "c": 10.596}, "sites": [["Ba", "2g", 0, 0.5, 0.245], ["Zn", "1a", 0, 0, 0], ["Zn", "1b", 0.5, 0.5, 0], ["Zn", "1c", 0.5, 0.5, 0.5], ["Zn", "2g", 0, 0.5, 0.885], ["Al", "1d", 0, 0, 0.5], ["Al", "2g", 0, 0.5, 0.6345]]}}, "notes_on_the_results": {"notes": ["No lower state came from starting with parallel spins. The relaxation ended with a net 0.06 μB in its cell of 10 atoms, which counts as only a trace, so the final run had no spin."]}, "run_times": {"relaxation_and_ground_state": ["The learned potential PET-MAD, first guess at the structure, which DFT may not use (10 atoms): 10 s on 4 vCPUs (Intel Xeon).", "r²SCAN single point, 5 runs (10 atoms): from 9 s (144 k-points, light settings) to 32 s (144 k-points, spin-polarised, light settings) on 4 vCPUs (AMD EPYC), summing to 90 s.", "r²SCAN relaxation, 2 runs (10 atoms): 14 s (384 k-points, 5 steps) and 30 s (192 k-points, spin-polarised, 6 steps) on 16 vCPUs (AMD EPYC).", "r²SCAN single point with band energies (10 atoms, 196 k-points, bands at 121 k-points): 12 s on 16 vCPUs (AMD EPYC).", "Together these used 22 vCPU-minutes."]}}